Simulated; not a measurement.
{"material": "amorphous Sc₀.₇Ca₀.₃O₁.₃₅ on 4H-SiC", "family": "amorphous insulators on GaN and silicon carbide", "design": {"channel": "4H-SiC", "host": "Sc", "guest": "Ca", "share": 0.3, "nitrogen": 0}, "what": "one cell of amorphous Sc₀.₇Ca₀.₃O₁.₃₅", "formula": "Ca14Sc32O62", "method": "Quenched from the melt with the learned potential PET-MAD, which also gave the vibrations, and relaxed with its cell in r²SCAN (our DFT code). The gap with vibrations is from one snapshot, so its difference from the gap at rest is noisy. A gap is at Γ. It passes over one filled level for every 20 anions, and up to as many empty ones that are spread over fewer than ten atoms. Our DFT code is version 0.2.0, and VASP is version 6.6.1, in our patched build r10. PET-MAD gives forces in two ways, as the gradient of its energy and by a quicker direct prediction, which needn't agree with it. This cell was quenched with the gradient, and the glasses in the method's own check against measurements with the direct forces. The optical permittivity is from r²SCAN in VASP.", "check_against_measurements": {"summary": "Barriers for holes were compared with 18 photoemission values from three groups, mostly of simple oxides on GaN. A change of insulator within one group's values was 0.63 eV off, against 1.03 eV for predicting no change, but among the metal oxides alone it was hardly better than predicting no change. Barriers for electrons failed the same check (1.6 eV off, no better than no change), and oxynitrides, the interface's own dipole and the other properties are unchecked.", "properties": {"barrier for holes": {"bar": "missed, with an error in a change of 0.63 eV, where 0.5 was allowed and predicting no change gives 1.03", "least_change_taken_as_resolved": "0.65 eV"}}, "failed": {"barrier for electrons": "an error in a change of 1.63 eV, against a bar of 0.50 and 1.60 for predicting no change"}}, "known_limit": "Against 12 measured cases on GaN and SiC, ten of this method's conduction edges were within about 0.8 eV, as often high as low. MgO's was about 3 eV too low, and that of an oxide of Al and Ti 1.5 eV too high. So a change in the barrier for electrons between insulators was no better than predicting none.", "caveats": ["By our own rule, a cell is partly crystallised if its cations' strongest Bragg peak is over half a perfect crystal's. Glassy ones have 0.15 to 0.4 of it, and some lie between.", "The hybrid's gaps of these glasses can miss those of real films by about 2 eV either way. Silica's is 9.9 eV against a measured 8.9 (Afanas'ev and Stesmans, 2000), and MgO's barriers on GaN are 2.3 eV for holes and 0.1 for electrons, against a measured 1.2 and 2.8 (Supardan and colleagues, 2019)."], "quench_ps": 13.8, "partly_crystallised": false, "density_g_cm3": 3.482, "optical_permittivity_zz": 3.919, "gap_ev": {"r2scan": 4.338, "hse06": 5.404, "dielectric_dependent_pbe0": 6.199, "dielectric_dependent_pbe0_with_vibrations": 5.881}, "cations": {"Ca": {"anions_around": 6.286, "median_bond_angstrom": 2.385}, "Sc": {"anions_around": 5.625, "median_bond_angstrom": 2.108}}, "largest_force_left_ev_angstrom": 0.119, "structure_from_learned_potential": {"lattice_angstrom": [[11.316, 0.0, 0.0], [0.0, 11.316, 0.0], [0.0, 0.0, 11.316]], "sites_fractional": [["O", 0.6134, 0.785, 0.1534], ["Ca", 0.6494, 0.7428, 0.9586], ["O", 0.9277, 0.9121, 0.1905], ["O", 0.461, 0.4238, 0.8337], ["Sc", 0.9871, 0.4173, 0.5395], ["Ca", 0.289, 0.382, 0.2929], ["O", 0.9677, 0.6081, 0.8736], ["Sc", 0.3133, 0.0499, 0.6891], ["Ca", 0.211, 0.5665, 0.4961], ["O", 0.3499, 0.5801, 0.3523], ["O", 0.3247, 0.1789, 0.312], ["Sc", 0.7527, 0.5298, 0.1266], ["Sc", 0.1186, 0.8667, 0.837], ["Sc", 0.7266, 0.1725, 0.1824], ["O", 0.3602, 0.9262, 0.5552], ["O", 0.1908, 0.9472, 0.2485], ["Sc", 0.2688, 0.7954, 0.623], ["Sc", 0.4791, 0.4647, 0.472], ["O", 0.604, 0.8052, 0.6077], ["O", 0.7047, 0.1715, 0.3526], ["O", 0.6774, 0.027, 0.5893], ["O", 0.8086, 0.6993, 0.0741], ["O", 0.064, 0.3385, 0.9211], ["O", 0.9991, 0.2383, 0.6218], ["O", 0.9082, 0.4445, 0.7024], ["Sc", 0.2097, 0.3792, 0.0312], ["Sc", 0.6406, 0.3968, 0.8645], ["O", 0.8103, 0.3793, 0.9178], ["O", 0.5058, 0.3921, 0.3038], ["O", 0.9062, 0.38, 0.3891], ["O", 0.4641, 0.6924, 0.8603], ["O", 0.4287, 0.9221, 0.3202], ["O", 0.0775, 0.7138, 0.189], ["Sc", 0.8336, 0.5892, 0.7623], ["Sc", 0.5875, 0.1775, 0.6218], ["Sc", 0.301, 0.0265, 0.4018], ["Sc", 0.0932, 0.8981, 0.0973], ["O", 0.1167, 0.3635, 0.1772], ["O", 0.9842, 0.8435, 0.9564], ["O", 0.4738, 0.0988, 0.4911], ["Sc", 0.867, 0.2763, 0.7681], ["O", 0.3055, 0.8857, 0.7825], ["Sc", 0.9767, 0.6765, 0.0367], ["Sc", 0.7541, 0.8928, 0.6874], ["O", 0.532, 0.1707, 0.1841], ["O", 0.713, 0.909, 0.8537], ["O", 0.9327, 0.1508, 0.8676], ["O", 0.5859, 0.5198, 0.0459], ["Sc", 0.0357, 0.8904, 0.3405], ["Ca", 0.8762, 0.009, 0.0003], ["O", 0.6928, 0.2706, 0.7386], ["Sc", 0.5329, 0.344, 0.1216], ["Sc", 0.7839, 0.8003, 0.2294], ["Ca", 0.5931, 0.0566, 0.9247], ["O", 0.2607, 0.2297, 0.7474], ["O", 0.9271, 0.5019, 0.1094], ["Sc", 0.4126, 0.5567, 0.9784], ["Sc", 0.3706, 0.8211, 0.9488], ["O", 0.2804, 0.224, 0.981], ["Ca", 0.3221, 0.4958, 0.727], ["O", 0.0084, 0.5901, 0.4917], ["O", 0.1492, 0.805, 0.4671], ["Sc", 0.555, 0.9414, 0.1897], ["Sc", 0.038, 0.0681, 0.5938], ["O", 0.5754, 0.3119, 0.506], ["O", 0.3445, 0.3962, 0.5516], ["O", 0.8908, 0.8011, 0.4001], ["Sc", 0.0727, 0.483, 0.8171], ["Ca", 0.7178, 0.3824, 0.3754], ["O", 0.5985, 0.5647, 0.5469], ["O", 0.7248, 0.6001, 0.2873], ["Ca", 0.0217, 0.2321, 0.3092], ["O", 0.005, 0.0513, 0.4124], ["O", 0.8298, 0.7203, 0.6485], ["O", 0.1106, 0.7527, 0.7003], ["Sc", 0.5413, 0.6627, 0.6874], ["Ca", 0.273, 0.7501, 0.2508], ["Sc", 0.537, 0.9294, 0.4861], ["Ca", 0.0104, 0.5279, 0.2879], ["Ca", 0.515, 0.6218, 0.2292], ["Ca", 0.7268, 0.6957, 0.4717], ["O", 0.367, 0.6512, 0.6183], ["O", 0.5605, 0.26, 0.9608], ["O", 0.2316, 0.514, 0.9082], ["Sc", 0.1167, 0.1595, 0.877], ["Ca", 0.3092, 0.0871, 0.1244], ["O", 0.3688, 0.4237, 0.1002], ["O", 0.1211, 0.0468, 0.0102], ["Sc", 0.4048, 0.2555, 0.8583], ["O", 0.9168, 0.939, 0.6167], ["O", 0.7143, 0.3553, 0.1662], ["O", 0.6988, 0.0172, 0.0995], ["O", 0.6674, 0.5794, 0.806], ["Ca", 0.8057, 0.0155, 0.4343], ["Sc", 0.2066, 0.2901, 0.5816], ["O", 0.1425, 0.4516, 0.6603], ["O", 0.6671, 0.8885, 0.3569], ["O", 0.2129, 0.1113, 0.5419], ["Sc", 0.5109, 0.209, 0.3594], ["O", 0.205, 0.813, 0.9878], ["O", 0.9003, 0.1906, 0.1403], ["Sc", 0.989, 0.7569, 0.5627], ["Sc", 0.9277, 0.3339, 0.0443], ["O", 0.1371, 0.3738, 0.4332], ["O", 0.4721, 0.1199, 0.7585], ["O", 0.3874, 0.6906, 0.0896], ["O", 0.13, 0.0278, 0.7499], ["O", 0.4492, 0.9578, 0.034]]}, "structure_after_r2scan": {"lattice_angstrom": [[11.685, -0.132, -0.254], [-0.132, 10.959, -0.167], [-0.254, -0.167, 11.151]], "sites_fractional": [["O", 0.6406, 0.8482, 0.147], ["Ca", 0.6476, 0.7605, 0.959], ["O", 0.9222, 0.9165, 0.1982], ["O", 0.4705, 0.4301, 0.8134], ["Sc", 0.9784, 0.3704, 0.5465], ["Ca", 0.2946, 0.384, 0.2705], ["O", 0.9829, 0.603, 0.8923], ["Sc", 0.3328, 0.0407, 0.6697], ["Ca", 0.1761, 0.5499, 0.47], ["O", 0.3417, 0.6111, 0.3297], ["O", 0.3046, 0.1843, 0.351], ["Sc", 0.7441, 0.5362, 0.1295], ["Sc", 0.1033, 0.8614, 0.8148], ["Sc", 0.7655, 0.2088, 0.2164], ["O", 0.3738, 0.8893, 0.5387], ["O", 0.1752, 0.9562, 0.2753], ["Sc", 0.2698, 0.7687, 0.6148], ["Sc", 0.4418, 0.528, 0.4476], ["O", 0.6202, 0.7975, 0.6369], ["O", 0.6568, 0.1112, 0.3239], ["O", 0.692, 0.0233, 0.6062], ["O", 0.8016, 0.7063, 0.0756], ["O", 0.0724, 0.3529, 0.8976], ["O", 0.9396, 0.198, 0.6335], ["O", 0.9137, 0.4387, 0.7026], ["Sc", 0.2189, 0.3929, 0.0048], ["Sc", 0.6361, 0.4054, 0.8791], ["O", 0.8126, 0.4098, 0.9193], ["O", 0.4962, 0.3946, 0.3214], ["O", 0.8531, 0.315, 0.4081], ["O", 0.4725, 0.7088, 0.8491], ["O", 0.4205, 0.9316, 0.2722], ["O", 0.0822, 0.7394, 0.1804], ["Sc", 0.8385, 0.5699, 0.7917], ["Sc", 0.5889, 0.1689, 0.6374], ["Sc", 0.3117, 0.001, 0.3951], ["Sc", 0.0919, 0.9133, 0.1014], ["O", 0.1273, 0.3865, 0.1485], ["O", 0.9987, 0.8542, 0.9537], ["O", 0.4631, 0.0903, 0.512], ["Sc", 0.8605, 0.2765, 0.7826], ["O", 0.2869, 0.8801, 0.7628], ["Sc", 0.9664, 0.6773, 0.0544], ["Sc", 0.7787, 0.8806, 0.7017], ["O", 0.4771, 0.182, 0.1867], ["O", 0.7396, 0.9167, 0.8644], ["O", 0.9237, 0.1756, 0.9139], ["O", 0.5899, 0.5219, 0.0326], ["Sc", 0.0265, 0.8716, 0.3504], ["Ca", 0.8646, 0.0039, 0.0122], ["O", 0.6895, 0.2521, 0.7704], ["Sc", 0.5253, 0.3504, 0.1319], ["Sc", 0.7803, 0.8039, 0.2454], ["Ca", 0.6193, 0.0832, 0.9089], ["O", 0.3156, 0.2389, 0.6864], ["O", 0.9164, 0.5105, 0.1261], ["Sc", 0.4235, 0.5656, 0.9622], ["Sc", 0.3783, 0.8426, 0.9348], ["O", 0.2737, 0.2224, 0.9536], ["Ca", 0.3221, 0.4512, 0.692], ["O", 0.9854, 0.546, 0.4783], ["O", 0.1359, 0.7727, 0.4793], ["Sc", 0.5694, 0.0113, 0.1787], ["Sc", 0.0391, 0.0501, 0.6067], ["O", 0.6191, 0.2728, 0.506], ["O", 0.3244, 0.4078, 0.4859], ["O", 0.8906, 0.7798, 0.4108], ["Sc", 0.0922, 0.5128, 0.7882], ["Ca", 0.6881, 0.424, 0.4027], ["O", 0.5935, 0.5567, 0.534], ["O", 0.7081, 0.6209, 0.2832], ["Ca", 0.0707, 0.1525, 0.276], ["O", 0.9826, 0.0345, 0.4309], ["O", 0.8376, 0.6989, 0.664], ["O", 0.1196, 0.6937, 0.7056], ["Sc", 0.5459, 0.6447, 0.6944], ["Ca", 0.2715, 0.7581, 0.2104], ["Sc", 0.5562, 0.9173, 0.5137], ["Ca", 0.9768, 0.4275, 0.2931], ["Ca", 0.5225, 0.7277, 0.2433], ["Ca", 0.7272, 0.6931, 0.4855], ["O", 0.3743, 0.626, 0.6031], ["O", 0.5485, 0.2709, 0.966], ["O", 0.2524, 0.5212, 0.8796], ["Sc", 0.1016, 0.1605, 0.9091], ["Ca", 0.318, 0.0767, 0.1055], ["O", 0.3734, 0.4326, 0.0865], ["O", 0.1059, 0.0939, 0.0742], ["Sc", 0.4088, 0.2509, 0.85], ["O", 0.9661, 0.8964, 0.6699], ["O", 0.696, 0.368, 0.194], ["O", 0.7087, 0.0917, 0.0898], ["O", 0.6706, 0.5816, 0.8082], ["Ca", 0.8043, 0.1275, 0.4761], ["Sc", 0.2357, 0.2546, 0.5139], ["O", 0.1371, 0.4223, 0.6354], ["O", 0.6382, 0.838, 0.3868], ["O", 0.2047, 0.0678, 0.5396], ["Sc", 0.5041, 0.2076, 0.3734], ["O", 0.2304, 0.8848, 0.0069], ["O", 0.9238, 0.2462, 0.1716], ["Sc", 0.9855, 0.7188, 0.5674], ["Sc", 0.9529, 0.3531, 0.0323], ["O", 0.1029, 0.3211, 0.4128], ["O", 0.4765, 0.1008, 0.767], ["O", 0.4018, 0.7128, 0.0697], ["O", 0.1265, 0.0433, 0.7772], ["O", 0.4735, 0.9796, 0.008]]}, "run_times": ["r²SCAN and HSE06 on the channel's crystal in our DFT code (8 atoms): 8 s on 16 vCPUs (Intel Xeon).", "melt and quench of the insulator on the channel with PET-MAD, 10 runs (281 atoms): 649 to 3,002 s each on 16 vCPUs (AMD EPYC, Intel Xeon).", "r²SCAN relaxation of the stack in our DFT code, 10 runs (377 atoms): 281 to 489 s each on 16 vCPUs (Intel Xeon).", "melt, quench and vibrations of the glass with PET-MAD, on its energy's gradient, 6 runs (108 atoms): 5,181 to 5,277 s each on 4 vCPUs (AMD EPYC).", "r²SCAN relaxation of the glass in our DFT code, 6 runs (108 atoms): 144 to 1,000 s each on 16 vCPUs (AMD EPYC, Intel Xeon).", "levels of the glass in our DFT code, once with HSE06 and twice with dielectric-dependent PBE0, 6 runs (108 atoms): 288 to 733 s each on 16 vCPUs (AMD EPYC, Intel Xeon)."]}